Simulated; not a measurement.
{"formula": "KSrVF6", "space_group": "P-31c", "property": "magnetocrystalline anisotropy and orbital moments", "method": {"name": "r²SCAN with spin–orbit coupling, in the projected form, by second variation", "program": "dft", "known_error": "Our tests hardly cover such a crystal, and so don't give its error. r²SCAN has no unique form for spins that can tilt. On 60 random magnets with small cells, in the DFT code but with older PAW data and coarser k-meshes, the spin–orbit part in its multicollinear form, which we trust less, differed from the projected form's by a median of 21%, and had the other sign for 6. In the projected form, second variation came within 10% of self-consistent runs for 56 of the 58 of those that had both."}, "notes": ["These values belong to the calculated collinear order, which may well not be the real one, and another order would have others.", "The anisotropy is for 0 K, and includes the dipolar energy. We haven't tested the orbital moments against measurements.", "The remaining notes are on the crystal's structure and ground state.", "In our tests on five chlorides and bromides, the gap in r²SCAN with a U was up to 1.5 eV too narrow. We have tested no fluoride, whose gap may be several eV too narrow.", "r²SCAN+U can choose the wrong magnetic order, or give one to a crystal that really has none."], "caution": "Some of these results are doubtful; see the notes after them.", "values": {"anisotropy_constant_MJ_per_m3": -0.14, "anisotropy_energy_meV_per_magnetic_atom": -0.14, "easy_plane_at_right_angles_to": "c", "direction_is_clear_of_the_known_error": null, "spin_magnetisation_T": 0.15, "orbital_moments_μB": {"spins along c": {"V": -0.024}, "spins along [1 −1 0]": {"V": -0.038}}}, "structure": {"cell": {"a": 5.999, "c": 9.949}, "sites": [["K", "2b", 0, 0, 0], ["Sr", "2c", "1/3", "2/3", 0.25], ["V", "2d", "2/3", "1/3", 0.25], ["F", "12i", 0.058, 0.3984, 0.6423]], "relaxed_in": "r²SCAN+U (U = 1 eV on V)", "starting_structure": "a calculated one from the Alexandria database"}, "ground_state": {"method": "r²SCAN+U", "program": "dft", "energy_above_hull_meV_per_atom": 70, "magnetic_order": "ferromagnetic", "kind_of_order_is_decided_in_this_method": false}, "notes_on_the_results": {"notes": ["These values may be far off, even in sign, since it is an insulator whose V has 2 of one spin's d orbitals, and none of the other's, over 80% full.", "Spin–orbit coupling is added to the collinear state by second variation. In r²SCAN the spin moments within atomic spheres are V 1.54 μB. This calculation leaves out the U, so its moments and gap differ from the ground state's. Without spin–orbit coupling, and on a rough k-mesh, the gap is about 1.3 eV.", "The spins come out lying in the plane at right angles to c. Along c they cost 0.138 meV per magnetic atom more, so K = −0.143 MJ/m³. In our tests on insulators semilocal functionals have missed by as much as this K, so which direction is easiest is in some doubt.", "In meV per magnetic atom, the energy along [1 −1 0] less that along c is made of −0.136 from spin–orbit coupling in second variation and −0.001 from the dipolar fields between the atoms (without a sample's shape). Half the change in each element's spin–orbit energy is K +0.000, Sr +0.001, V −0.120, F −0.016. That splits what two elements cause together equally between them, and would add up to the first part if second order were exact.", "Orbital moments are means over a site's atoms, projected on orthogonalised (Löwdin) atomic orbitals, in second variation, and positive where parallel to the atom's spin.", "The anisotropy field 2|K|/M would be 2.38 T, but no field, magnetic hardness or energy product is given as a value where μ₀M is under 0.2 T.", "The dipolar part is summed over the spin density of the run without spin–orbit coupling. It leaves out each atom's field on itself, taking an atom to be all the points that lie nearest to it. With touching spheres as the atoms, it would be −0.004 meV per magnetic atom, in place of −0.001.", "In its projected form, r²SCAN sees the spin density only along the direction that is being tested, so a tilt of the spins away from that direction has no exchange field.", "The finest k-mesh has 384 points, with a smearing of 0.05 eV. The directions are compared by their free energies at that smearing. The PAW data and the cutoff, of 627 eV, are the defaults of the DFT code.", "The remaining notes are on the crystal's structure and ground state.", "The magnetic order is undecided, since the lowest states are too close to rank with confidence."]}, "run_times": {"this_property": ["r²SCAN single point (18 atoms, 48 k-points, spin-polarised): 18 s on 4 vCPUs (Intel Xeon).", "NumPy and SciPy, dipolar sum over the spin density: 20 s on 4 vCPUs (Intel Xeon).", "r²SCAN single point with force-theorem magnetic anisotropy, continued from the converged state (18 atoms, 48 k-points, 384-point k-mesh for the non-self-consistent bands, spin-polarised): 2.0 min on 4 vCPUs (Intel Xeon).", "Together these used 11 vCPU-minutes."]}}